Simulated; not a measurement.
{"material": "amorphous SiO₂/largely crystalline HfO₂ with an oxide layer of 75% Be and 25% Ge", "family": "dipole layers between amorphous silica and largely crystalline hafnia", "design": {"dopant": "Be", "codopant": "Ge", "share": 25}, "added_cations_1e14_per_cm2": {"Be": 5.44, "Ge": 1.81}, "method": "Learned potentials made this structure. NEP89 quenched the two films, and PET-MAD relaxed them, and then, with every mass set to 25 u, melted the middle of the stack at 5000 K, held it at 3200 K for 4.5 ps, cooled it to 1400 K in 9 ps and then to 100 K, and relaxed it. r²SCAN at 500 eV (PAW, Γ point, dipole correction) then relaxed it for up to 12 steps, towards 0.12 eV/Å. Atoms tagged 0 stayed where the potentials put them, and those tagged 2 moved as one body. The undoped stacks' and crystalline oxides' values were calculated beforehand in the DFT code, with the same PAW files. A threshold shift is the vacuum step of a blank, which is the same stack with a layer of HfO₂, less this stack's.", "check_against_measurements": "This method missed its check: for six elements, differences between mean shifts were 0.32 V off, where 0.25 was allowed and predicting no change gives 0.44. That supports a large change's direction, and not its size. The other quantities are unchecked. No measured shift was compared for Be. No measured shift was compared for Ge.", "limits": "There is no silicon channel, gate metal or fixed charge, and the layer was put at the interface by hand. The potentials have no explicit long-range electrostatics. PET-MAD's energies favour large dipoles more than r²SCAN's do, so it probably exaggerates differences between layers. The slab's free faces can set its gap. The melt's height is fixed by an assumed volume for each oxide, which the added thickness mostly repeats.", "note": "This is one small glass. Its step scatters from glass to glass by 0.6 to 1.2 V, depending on the layer, so only the mean of many is a prediction. A state's shares are as the DFT code divides it among the atoms, and another division would give other shares.", "zero_of_the_shifts": "The blank only adds HfO₂ to HfO₂, which should shift nothing, yet its vacuum step lies 0.26 ± 0.05 V from that of the stack with no layer, for an unknown cause. So the zero of these shifts is unsure by about that much, and those from the blank were mostly more negative than the measured ones.", "threshold_shift_of_all_cells_V": {"mean": 0.095, "standard_error": 0.079, "cells": 124, "mean_from_the_stack_with_no_layer": 0.355}, "r2SCAN": {"vacuum_step_hafnia_less_silica_eV": -1.812, "slab_gap_eV": 3.756, "highest_filled_state_shares": {"O": 0.94, "Si": 0.0, "Hf": 0.04, "Be": 0.01, "Ge": 0.0}, "lowest_empty_state_shares": {"O": 0.43, "Si": 0.0, "Hf": 0.55, "Be": 0.01, "Ge": 0.01}, "threshold_shift_V": 0.583, "largest_force_left_eV_per_angstrom": 0.084, "dopants": {"Be": {"effective_coordination_number": 3.03, "oxygen_bond_angstrom": 1.56, "share_of_its_oxygens_on_Si": 0.4, "share_of_its_oxygens_on_Hf": 0.73}, "Ge": {"effective_coordination_number": 4.32, "oxygen_bond_angstrom": 1.794, "share_of_its_oxygens_on_Si": 0.22, "share_of_its_oxygens_on_Hf": 0.89}}, "Si_O_Si_bridges": 42, "oxygens_on_one_Si": 12, "O_O_bonds": 0}, "structure_from_the_learned_potentials": {"cell_angstrom": [10.5, 10.5, 28.0], "elements": "O Si O O Si Si O O O O O Si O Si O Si O O Si O O O O Si Si O Si O Si O Si O O O Si Si O O Si O O O Si O Si O Si Si Si O O O Si Si O O O Si O O O O O O O Si O O O O O O O O O Hf Hf O O O O O O O O Hf O O O O O O O Hf O O O O O O Hf Hf O O O O Hf O Hf Hf O O O Hf Hf O O O O Hf O O O Hf O Hf O O O Hf Hf Hf O Hf O Hf O Hf Hf Hf Hf O O Hf O O Be Be O Ge O O Be O Ge Be Be O O O O Be", "tags": "100000110010011000101101101111001010101110010001001100001110001000001010212211122222122112221212211112211111122111121221112122222222221111221111111111111111111111", "positions_angstrom": [[8.252, 9.439, 9.656], [5.124, 1.172, 6.25], [5.323, 3.706, 8.588], [8.865, 1.651, 5.953], [7.66, 2.62, 6.472], [10.136, 1.412, 6.923], [8.916, 4.362, 14.848], [3.827, 0.557, 10.242], [8.237, 4.099, 6.219], [4.528, 6.225, 8.594], [9.891, 9.62, 11.919], [8.641, 9.618, 8.08], [7.549, 8.554, 5.228], [1.358, 0.619, 14.055], [2.813, 3.452, 12.461], [0.167, 6.698, 8.614], [8.772, 8.165, 7.378], [3.753, 8.69, 9.055], [2.883, 10.039, 9.459], [9.89, 0.076, 7.801], [9.725, 3.985, 10.114], [4.587, 1.301, 12.587], [0.75, 8.021, 7.818], [9.928, 5.24, 13.94], [0.392, 0.162, 11.266], [2.434, 0.303, 8.114], [7.044, 8.907, 10.621], [0.483, 6.818, 17.118], [2.312, 3.92, 10.994], [3.489, 4.454, 10.072], [5.025, 7.752, 8.638], [9.002, 6.321, 5.409], [6.061, 1.899, 10.344], [10.246, 2.674, 7.952], [7.912, 3.16, 15.241], [6.013, 2.256, 8.785], [8.23, 1.716, 14.647], [3.163, 4.462, 7.19], [0.003, 2.659, 9.591], [1.304, 5.139, 11.33], [6.003, 10.0, 11.231], [3.552, 1.296, 5.87], [1.809, 5.321, 6.888], [1.072, 1.027, 12.511], [9.44, 5.14, 6.438], [1.423, 5.681, 8.441], [2.34, 0.419, 6.504], [10.237, 5.26, 10.985], [8.935, 7.883, 5.769], [7.305, 10.165, 7.355], [1.552, 9.86, 10.396], [9.883, 6.835, 14.138], [4.047, 4.688, 8.582], [1.264, 8.144, 6.269], [5.156, 1.198, 7.888], [0.493, 4.634, 6.168], [6.192, 7.846, 9.754], [5.104, 0.862, 11.164], [10.105, 1.257, 10.311], [9.471, 5.82, 7.915], [0.996, 1.225, 6.098], [10.416, 8.448, 5.365], [9.465, 5.113, 12.391], [2.024, 6.709, 6.022], [6.22, 2.295, 5.76], [6.49, 9.203, 6.307], [7.465, 2.416, 8.076], [5.609, 8.139, 7.162], [10.153, 6.692, 10.163], [2.268, 9.375, 5.981], [1.556, 2.832, 10.049], [5.518, 10.246, 5.572], [4.542, 5.055, 22.722], [0.683, 8.572, 19.064], [7.026, 10.304, 20.954], [8.501, 3.305, 22.341], [9.9, 8.293, 15.333], [0.873, 10.366, 17.232], [8.426, 1.414, 18.89], [1.777, 3.301, 20.955], [4.544, 8.553, 22.718], [7.024, 3.306, 20.959], [9.749, 3.313, 20.754], [4.545, 1.554, 22.719], [7.524, 8.313, 12.069], [5.912, 5.055, 21.249], [4.502, 10.306, 20.762], [1.804, 1.906, 15.04], [2.769, 10.257, 14.042], [1.777, 6.801, 20.958], [2.102, 1.549, 22.769], [9.796, 1.557, 22.707], [5.418, 8.492, 19.055], [0.663, 5.052, 21.24], [8.556, 7.388, 16.596], [7.356, 8.556, 22.77], [2.101, 5.049, 22.77], [0.387, 3.459, 17.211], [8.596, 8.678, 18.854], [0.044, 10.436, 14.702], [1.607, 1.787, 17.353], [0.666, 8.55, 21.238], [4.498, 6.807, 20.763], [5.665, 4.862, 19.1], [6.038, 0.438, 17.04], [0.939, 4.759, 14.359], [4.296, 3.311, 18.735], [4.091, 8.046, 13.762], [9.45, 6.898, 18.533], [0.667, 1.551, 21.238], [7.357, 1.554, 22.769], [5.665, 1.736, 19.137], [5.909, 6.186, 16.811], [9.796, 10.222, 18.646], [1.744, 5.158, 17.645], [2.102, 8.553, 22.769], [0.46, 1.638, 19.07], [7.026, 6.804, 20.959], [1.779, 10.302, 20.952], [2.576, 3.737, 14.356], [3.548, 9.621, 17.296], [3.162, 4.988, 19.057], [9.795, 5.057, 22.715], [9.422, 3.464, 18.649], [9.797, 8.553, 22.71], [8.502, 6.803, 22.342], [4.497, 3.31, 20.764], [9.749, 6.806, 20.753], [7.355, 5.054, 22.772], [3.247, 3.3, 22.348], [8.503, 10.303, 22.339], [5.914, 1.554, 21.247], [9.752, 10.305, 20.753], [3.249, 10.301, 22.345], [5.454, 10.289, 14.423], [5.998, 8.347, 13.801], [3.207, 1.495, 18.556], [1.904, 8.532, 17.298], [3.249, 6.8, 22.348], [5.915, 8.555, 21.247], [4.702, 10.435, 18.64], [8.47, 5.159, 18.55], [0.432, 5.075, 19.148], [4.728, 6.578, 18.592], [3.991, 4.987, 14.884], [3.081, 6.854, 17.478], [7.02, 7.347, 16.421], [4.25, 0.338, 13.685], [6.382, 3.718, 15.114], [5.656, 5.331, 15.221], [7.998, 2.882, 16.917], [6.272, 8.525, 15.835], [8.952, 0.331, 14.914], [2.945, 3.517, 16.965], [7.601, 1.184, 17.363], [5.86, 9.965, 15.823], [2.832, 8.688, 14.342], [8.792, 0.07, 16.662], [8.46, 9.305, 14.245], [6.486, 6.429, 14.186], [1.593, 8.329, 15.31], [8.754, 9.08, 12.708]]}, "structure_after_r2SCAN": {"cell_angstrom": [10.5, 10.5, 28.0], "elements": "O Si O O Si Si O O O O O Si O Si O Si O O Si O O O O Si Si O Si O Si O Si O O O Si Si O O Si O O O Si O Si O Si Si Si O O O Si Si O O O Si O O O O O O O Si O O O O O O O O O Hf Hf O O O O O O O O Hf O O O O O O O Hf O O O O O O Hf Hf O O O O Hf O Hf Hf O O O Hf Hf O O O O Hf O O O Hf O Hf O O O Hf Hf Hf O Hf O Hf O Hf Hf Hf Hf O O Hf O O Be Be O Ge O O Be O Ge Be Be O O O O Be", "tags": "100000110010011000101101101111001010101110010001001100001110001000001010212211122222122112221212211112211111122111121221112122222222221111221111111111111111111111", "positions_angstrom": [[8.298, 9.439, 9.654], [5.124, 1.172, 6.25], [5.323, 3.706, 8.588], [8.865, 1.651, 5.953], [7.66, 2.62, 6.472], [10.136, 1.412, 6.923], [9.28, 4.251, 14.925], [3.842, 0.552, 10.308], [8.237, 4.099, 6.219], [4.528, 6.225, 8.594], [9.99, 9.613, 11.874], [8.641, 9.618, 8.08], [7.549, 8.554, 5.228], [1.728, 0.437, 13.92], [2.986, 3.298, 12.284], [0.167, 6.698, 8.614], [8.772, 8.165, 7.378], [3.753, 8.69, 9.055], [2.924, 10.049, 9.452], [9.89, 0.076, 7.801], [9.76, 3.965, 10.102], [4.795, 1.257, 12.663], [0.75, 8.021, 7.818], [10.253, 5.059, 13.908], [0.492, 0.146, 11.229], [2.434, 0.303, 8.114], [7.088, 8.9, 10.59], [1.095, 6.498, 16.982], [2.357, 3.883, 10.924], [3.52, 4.509, 10.068], [5.025, 7.752, 8.638], [9.002, 6.321, 5.409], [6.078, 1.912, 10.344], [10.246, 2.674, 7.952], [8.358, 2.957, 15.252], [6.013, 2.256, 8.785], [8.749, 1.577, 14.572], [3.163, 4.462, 7.19], [0.039, 2.651, 9.57], [1.352, 5.068, 11.342], [6.058, 9.993, 11.169], [3.552, 1.296, 5.87], [1.809, 5.321, 6.888], [1.298, 0.942, 12.443], [9.44, 5.14, 6.438], [1.423, 5.681, 8.441], [2.34, 0.419, 6.504], [10.284, 5.212, 10.995], [8.935, 7.883, 5.769], [7.305, 10.165, 7.355], [1.587, 9.809, 10.34], [10.325, 6.662, 14.046], [4.047, 4.688, 8.582], [1.264, 8.144, 6.269], [5.156, 1.198, 7.888], [0.493, 4.634, 6.168], [6.213, 7.841, 9.744], [5.167, 0.854, 11.174], [10.182, 1.264, 10.331], [9.471, 5.82, 7.915], [0.996, 1.225, 6.098], [10.416, 8.448, 5.365], [9.58, 4.959, 12.427], [2.024, 6.709, 6.022], [6.22, 2.295, 5.76], [6.49, 9.203, 6.307], [7.465, 2.416, 8.076], [5.609, 8.139, 7.162], [10.187, 6.652, 10.183], [2.268, 9.375, 5.981], [1.613, 2.833, 9.94], [5.518, 10.246, 5.572], [5.323, 4.785, 22.533], [1.365, 8.299, 18.885], [7.807, 10.034, 20.766], [9.282, 3.034, 22.152], [10.302, 8.15, 15.202], [1.46, 10.114, 17.05], [9.173, 1.227, 18.866], [2.557, 3.031, 20.767], [5.325, 8.283, 22.53], [7.804, 3.035, 20.77], [10.53, 3.042, 20.565], [5.325, 1.284, 22.53], [7.638, 8.307, 12.023], [6.692, 4.785, 21.06], [5.283, 10.036, 20.573], [2.317, 1.662, 14.9], [3.082, 10.001, 13.798], [2.558, 6.531, 20.769], [2.883, 1.279, 22.58], [10.577, 1.286, 22.519], [6.098, 8.213, 18.848], [1.444, 4.781, 21.052], [9.062, 7.166, 16.496], [8.137, 8.285, 22.581], [2.882, 4.778, 22.582], [1.06, 3.152, 17.033], [9.285, 8.436, 18.737], [0.456, 10.261, 14.633], [2.314, 1.5, 17.227], [1.447, 8.28, 21.049], [5.279, 6.536, 20.574], [6.379, 4.611, 18.92], [6.602, 0.131, 16.833], [1.263, 4.492, 14.23], [5.01, 3.088, 18.533], [4.338, 7.723, 13.578], [10.111, 6.651, 18.397], [1.448, 1.28, 21.049], [8.138, 1.283, 22.58], [6.547, 1.44, 18.839], [6.445, 5.889, 16.615], [10.42, 10.018, 18.465], [2.413, 4.89, 17.466], [2.883, 8.282, 22.58], [1.218, 1.372, 18.915], [7.806, 6.534, 20.77], [2.56, 10.031, 20.764], [2.929, 3.509, 14.17], [4.092, 9.364, 17.155], [3.89, 4.733, 18.864], [10.576, 4.786, 22.526], [10.123, 3.196, 18.494], [10.578, 8.282, 22.521], [9.283, 6.532, 22.153], [5.278, 3.039, 20.575], [10.53, 6.535, 20.564], [8.136, 4.784, 22.583], [4.028, 3.03, 22.159], [9.284, 10.032, 22.15], [6.695, 1.283, 21.058], [10.533, 10.034, 20.564], [4.03, 10.03, 22.156], [5.767, 9.976, 14.283], [6.218, 8.01, 13.669], [3.974, 1.247, 18.443], [2.46, 8.237, 17.103], [4.029, 6.53, 22.159], [6.696, 8.284, 21.058], [5.337, 10.113, 18.414], [9.183, 4.897, 18.469], [1.18, 4.766, 18.986], [5.373, 6.313, 18.414], [4.378, 4.716, 14.755], [3.696, 6.616, 17.333], [7.534, 7.088, 16.263], [4.57, 0.126, 13.627], [6.791, 3.418, 15.097], [6.068, 5.023, 15.054], [8.475, 2.672, 16.915], [6.708, 8.206, 15.653], [9.391, 0.203, 14.938], [3.613, 3.212, 16.863], [8.018, 1.029, 17.518], [6.427, 9.693, 15.61], [3.124, 8.445, 14.12], [9.263, -0.038, 16.663], [8.83, 9.166, 14.237], [6.804, 6.1, 13.935], [1.987, 8.103, 15.148], [8.9, 9.056, 12.686]]}, "run_times": ["melt and quench of 2 cells with the learned potential PET-MAD, 64 runs (162 atoms): 2,275 to 5,627 s each on 4 vCPUs (AMD EPYC, Intel Xeon).", "r²SCAN relaxation, 128 runs (162 atoms): 109 to 960 s each on 16 vCPUs (AMD EPYC, Intel Xeon).", "HSE06 single point, 4 runs (162 atoms): 334 to 816 s each on 16 vCPUs (AMD EPYC, Intel Xeon)."]}